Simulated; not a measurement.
{"formula": "Sr2NpVO6", "space_group": "P2_1/c", "property": "magnetic ordering temperature, exchange couplings and magnons", "method": {"name": "r²SCAN+U (U = 1 eV on Np and 1 eV on V) fit to collinear orders' energies, with a classical Monte Carlo", "program": "The DFT code and UppASD 6.0.2", "known_error": "On oxides and fluorides with a U it was mostly too low, and came within a quarter of the measured ordering temperature for 7 of 9 in our first test but only 1 of 11 in a second, where it gave 0.1 to 2 times the measured one, and it was far too high for a ferromagnetic iodide."}, "notes": ["The couplings are from the energies of collinear orders, with the relaxed crystal held. 28 runs were made, in cells of up to 40 atoms. The k-meshes have 32 to 72 points.", "The Curie–Weiss temperature is much rougher than an ordering temperature, and can have the wrong sign where couplings compete.", "With the same couplings, quantum spins S would have mean-field and Curie–Weiss temperatures (S + 1)/S times as large as these classical ones.", "With a U the couplings and magnons may still be too strong. Classical spins order too low, which can hide that in the temperature.", "The remaining notes are on the crystal's structure and ground state.", "The ground state's moments on neptunium are the spins alone, without the orbital moments that spin–orbit coupling brings. The real moments on neptunium, and their order, may be quite different, or they may vanish.", "In our tests on oxides, the gap in r²SCAN with a U missed measured ones by 0.5 eV on average, and was about as often too wide as too narrow.", "r²SCAN+U can choose the wrong magnetic order, or give one to a crystal that really has none."], "caution": "Some of these results are doubtful; see the notes after them.", "structure": {"cell": {"a": 5.793, "b": 5.788, "c": 9.967, "beta": 125.39}, "sites": [["Sr", "4e", 0.2584, 0.0282, 0.7521], ["Np", "2a", 0, 0, 0], ["V", "2d", 0.5, 0, 0.5], ["O", "4e", 0.1881, 0.0174, 0.2593], ["O", "4e", 0.2546, 0.7173, 0.0371], ["O", "4e", 0.3345, 0.2289, 0.0382]], "relaxed_in": "r²SCAN+U (U = 1 eV on Np and 1 eV on V)", "starting_structure": "a calculated one from the Alexandria database"}, "values": {"curie_temperature_K": null}, "ground_state": {"method": "r²SCAN+U", "program": "dft", "energy_above_hull_meV_per_atom": 66, "magnetic_order": "ferromagnetic"}, "notes_on_the_results": {"notes": ["Because of the f moments of Np, none of the figures below is given as a value.", "They are fitted to E = −Σ J e·e over pairs of unit vectors, so a positive J favours parallel spins. There are 7 couplings, out to 5.8 Å, which take in those of longer bonds. Of the couplings, 3 are too small to tell from none, and taken as none. The fit misses the energies by 0.30 meV per spin, where those energies span 38 meV per spin. The spins are Np 2.0 and V 2.0 μB, by the orders' net moments. Spin–orbit coupling is left out, and the functional describes the f moments of Np badly, so what follows may be far from the truth.", "The chief couplings in meV, each with the first atom's number of such neighbours: Np–V +5.38 (2 at 4.06 Å), +7.93 (2 at 4.09 Å), +5.40 (2 at 4.09 Å); V–V +0.59 (4 at 5.76 Å).", "All of one atom's couplings add up to: Np +37.4, V +39.8 meV.", "In the model this order is stable against every small turn, so no spiral, canting or other order lies lower.", "In a classical Monte Carlo (UppASD) it orders at 108 K, against 149 K in mean field. The Curie–Weiss temperature is +149 K for these classical spins.", "Magnons, by UppASD's linear spin-wave theory without anisotropy: their band is 75 meV wide, and the stiffness D of ħω = Dq² is 110 meV Å², the geometric mean of three principal values that run from 96 to 120. That is an exchange stiffness A of 1.3 pJ/m."]}, "run_times": {"this_property": ["r²SCAN+U single point, 28 runs (spin-polarised): from 22 s (20 atoms, 72 k-points) to 4.6 min (40 atoms, 36 k-points) on 16 vCPUs, summing to 46 min.", "UppASD, classical Heisenberg Monte Carlo temperature scan with the model's ground state and spin waves (4 spins and 16 couplings per cell, supercells of some thousands of spins): 21 s on 16 vCPUs (AMD EPYC).", "Together these used 12 vCPU-hours."]}}